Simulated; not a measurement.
{"defect": "F in place of O", "place": "9.7 Å from the electrode's outer plane at interface 1, in the monoclinic HfO₂", "stack": "monoclinic HfO₂(010) between W(110) electrodes", "series": ["F in place of O, in a stack of monoclinic HfO₂(010) between W(110) electrodes, by its depth", "Impurities in place of O in the middle of the oxide, in a stack of monoclinic HfO₂(010) between W(110) electrodes, by the element", "F in place of O in the middle of the oxide, for monoclinic HfO₂ between electrodes, by the electrode"], "model": "The clean cell has 243 atoms and an area of 107 Å², with sides of 10.6 and 10.2 Å. It repeats the electrode and the oxide with no vacuum, so it's a shorted capacitor with two interfaces, whose outer planes of metal are 21.1 Å apart. The electrode is 5 atomic planes of bcc W(110). It's strained by +1.9% and −1.6% in the plane, to fit the oxide, which has r²SCAN's lattice. The oxide has its exact formula, with no further oxygen for the electrode. From interface 1 to 2, its planes of 8 cations have 8, 16, 16, 16, 16, 16, 16 and 8 O atoms before, between and after them. The learned potential PET-MAD annealed its faces from 2200 K, with springs that kept the electrode whole and the layers from mixing. r²SCAN took the lowest of 3 such stacks, tried 14 local disturbances on it (none of the last round lowered it by over 0.06 eV), and relaxed its atoms and period. It is one model, and a real interface has many structures.", "method": "Plane-wave PAW DFT, with waves that fade out about a cutoff of 510 eV and end at 561, a shifted 2×2×1 k-mesh and 0.2 eV of Gaussian smearing, extrapolated to none. The meta-GGA r²SCAN and the screened hybrid HSE06 each relaxed all the atoms, and the meta-GGA LAK is a single point on r²SCAN's structures. Each functional's last run had a search for lower electronic states, and a free spin unless a note says otherwise. A hybrid gives the oxide the widest gap of these, and is the least suited to the metal. The learned potential PET-MAD relaxed 12 starts at this site. r²SCAN relaxed 1 of the resulting forms, and then the lowest with its ions moved as for a higher and a lower charge. HSE06 began from r²SCAN's lowest, from any near rival of another charge, and with those moves if a level lay near the Fermi level. Before r²SCAN's lowest form was chosen, another learned potential relaxed 64 distortions of the best so far, which gave no new form to try. The lattice is the clean stack's. Every formation energy includes r²SCAN's step to a 4×4×1 mesh, which is +0.00 eV. The oxide's band edges are its bulk's in the same functional, lined up by the potential at its inner atoms. The cell is neutral, so any charge on the defect comes from the electrodes, whose Fermi level sets it. Every value is for this cell's 9.4 × 10¹³ defects per cm², with no correction to a lone defect. Inside the oxide that density favours smaller charges, lowers a positive defect's levels and raises a negative one's. No value has vibrations or temperature.", "known_errors": "Against 10 measured barriers for electrons, in stacks with stoichiometric interfaces, HSE06 was 1.34 eV off on average (42% of their size), mostly too low. That failed our check, as it did no better between like cases than predicting no change. Against 8 measured barriers for electrons, in stacks with oxidised interfaces, HSE06 was 0.80 eV off on average (25% of their size), mostly too low. That failed our check, as it did no better between like cases than predicting no change. A defect's shift of the barrier had the measured sign in 9 of 9 cases in HSE06, as a median over sites, though 7 of those medians were under 0.1 eV. No formation energy or size of a shift was checked. Where this model's barriers differ from a real gate's, a defect inside the oxide can take another charge there, and its energy differs by about its charge times that. In r²SCAN, doubling the cell's area (at one k-point) lowered the formation energies of charged defects inside the oxide by 0.07 to 0.21 eV in HfO₂ (four cases, averaging 3.5% of their mean size) and by 0.4 to 0.5 eV in SiO₂ (three, 23%). It moved two in amorphous Al₂O₃ by −0.1 and +0.7 eV, the second of which had rebuilt the small cell's glass, and two at an interface by up to 0.06 eV. A harder search, from other random starts, agreed within 0.02 eV in 22 of 23 sampled cases, and lowered one O vacancy in a glass by 1.4 eV (23%). Both used only PET-MAD. Further starts from another learned potential lowered 5 of 50 cases by over 0.1 eV, by a median of 0.4 eV (19%) and up to 4.8, and the method says whether this case had those. No search annealed, so a lower form can still be missed, above all in a glass.", "conventions": "A formation energy exchanges atoms with F₂ molecules and O₂ molecules. Edges and peaks count from the Fermi level, and the near atoms' places from the defect, with z rising through the oxide from interface 1 to 2. The barrier runs from the Fermi level to the oxide's conduction edge, and HSE06's is for its own relaxed stack. The bands' shift fades towards a far electrode because the two are shorted. A peak is one in the density of Kohn–Sham states on the oxide's atoms near the defect, between −5 and +2.8 eV, and isn't a charge transition level. An orbital of both spins that lay wholly on those atoms would count as two states. The defect's charge state counts from the clean site, and is inferred from the count of electrons, the spin and the electrode's gain of Bader electrons, where those agree. Other charge states are given if they were found within 0.7 eV in r²SCAN, or 0.35 in HSE06. The electrode's gain is a tenth to four fifths of the charge, since the oxide's polarisation offsets part of it, and its outer layer can take part.", "the_site_in_the_clean_stack_in_r²SCAN": [{"atom": "O155", "bonds_angstrom": ["Hf 2.03", "Hf 2.06", "Hf 2.14"], "bader_charge": -1.34}], "formation_energy_eV": {"HSE06": 0.29, "LAK": 0.32, "r²SCAN": 0.4}, "inferred_charge_state": {"HSE06": "+1", "LAK": "+1", "r²SCAN": "+1"}, "electron_barrier_of_the_clean_interface_eV": {"HSE06": 1.44, "LAK": 1.17, "r²SCAN": 1.04}, "agreement_of_the_functionals": {"formation_energy": "the same sign in all, with a spread of 0.11 eV, or 33% of its mean size"}, "relaxed_structure": {"HSE06": {"bonds_angstrom": {"F244": {"Hf163": 2.16, "Hf139": 2.19, "Hf158": 2.28}}, "largest_move_of_a_host_atom_angstrom": {"within 5 Å": 0.15, "beyond": 0.42}, "near_atoms_angstrom": {"F244": [0.0, 0.0, 0.0], "Hf163": [-0.02, 1.79, 1.21], "Hf139": [0.94, -1.19, -1.57], "Hf158": [-1.82, -1.15, 0.75], "O145": [-0.53, -2.39, -0.46], "O166": [-1.7, 0.63, 1.77], "O143": [2.56, -0.07, -0.76], "O142": [-2.64, -0.06, -0.78], "O131": [0.88, 0.6, -2.55], "O179": [0.93, 0.62, 2.55], "O151": [1.25, 2.54, -0.31], "O147": [-1.38, 2.54, -0.43], "O175": [-0.38, -1.98, 2.21], "O149": [2.11, -2.52, -0.37], "Hf135": [2.62, 1.68, -1.87], "O127": [-0.38, -2.02, -3.01], "Hf134": [-2.66, 1.64, -1.91]}}, "r²SCAN": {"bonds_angstrom": {"F244": {"Hf163": 2.16, "Hf139": 2.18, "Hf158": 2.28}}, "largest_move_of_a_host_atom_angstrom": {"within 5 Å": 0.15, "beyond": 0.06}}}, "electrons": {"HSE06": {"oxide_edges_nearest_the_defect_in_the_clean_stack_eV": {"valence": -4.07, "conduction": 1.62}, "those_edges_as_the_layer_of_defects_shifts_them_eV": {"valence": -4.32, "conduction": 1.36}, "peaks_that_it_adds_in_that_gap": "none found", "bader_electrons_gained_by_the_electrode": 0.26, "bader_charges": {"F244": -0.82, "Hf163": 2.77, "Hf139": 2.79, "Hf158": 2.78}, "their_changes_from_the_clean_stack": {"Hf163": 0.0, "Hf139": 0.01, "Hf158": 0.0}, "spin_on_the_near_atoms_muB": 0.0, "shift_of_the_oxide's_bands_eV_by_distance_from_that_interface": {"4 Å": -0.06, "7 Å": -0.19, "11 Å": -0.26, "14 Å": -0.19, "17 Å": -0.09}}, "LAK": {"oxide_edges_nearest_the_defect_in_the_clean_stack_eV": {"valence": -3.44, "conduction": 1.36}, "those_edges_as_the_layer_of_defects_shifts_them_eV": {"valence": -3.73, "conduction": 1.08}, "peaks_that_it_adds_in_that_gap": "none found", "bader_electrons_gained_by_the_electrode": 0.26, "bader_charges": {"F244": -0.82, "Hf163": 2.77, "Hf139": 2.79, "Hf158": 2.78}, "their_changes_from_the_clean_stack": {"Hf163": 0.0, "Hf139": 0.02, "Hf158": 0.0}, "spin_on_the_near_atoms_muB": 0.0, "shift_of_the_oxide's_bands_eV_by_distance_from_that_interface": {"4 Å": -0.11, "7 Å": -0.23, "11 Å": -0.27, "14 Å": -0.2, "17 Å": -0.09}}, "r²SCAN": {"oxide_edges_nearest_the_defect_in_the_clean_stack_eV": {"valence": -3.36, "conduction": 1.22}, "those_edges_as_the_layer_of_defects_shifts_them_eV": {"valence": -3.63, "conduction": 0.95}, "peaks_that_it_adds_in_that_gap": "none found", "bader_electrons_gained_by_the_electrode": 0.24, "bader_charges": {"F244": -0.81, "Hf163": 2.72, "Hf139": 2.74, "Hf158": 2.73}, "their_changes_from_the_clean_stack": {"Hf163": 0.0, "Hf139": 0.02, "Hf158": 0.0}, "spin_on_the_near_atoms_muB": 0.0, "shift_of_the_oxide's_bands_eV_by_distance_from_that_interface": {"4 Å": -0.1, "7 Å": -0.22, "11 Å": -0.26, "14 Å": -0.19, "17 Å": -0.08}}}, "run_times": ["search of the defect's forms with the learned potential PET-MAD (243 atoms): 107 s on 16 vCPUs (AMD EPYC).", "relaxation with r²SCAN (243 atoms): 144 s on 16 vCPUs (AMD EPYC).", "single point with r²SCAN, 4 runs (243 atoms): 370 to 1,891 s each on 32 vCPUs (AMD EPYC).", "relaxation with r²SCAN, 3 runs (243 atoms): 438 to 945 s each on 32 vCPUs (AMD EPYC).", "relaxations with a learned potential, and not DFT (243 atoms): 10 s on one shared H100.", "single point with HSE06, 2 runs (243 atoms): 525 to 531 s each on one H200.", "relaxation with HSE06, 3 runs (243 atoms): 32 to 85 s each on one H200.", "single point with HSE06 (243 atoms): 302 s on one H100.", "single point with LAK, 2 runs (243 atoms): 4,608 to 4,976 s each on 32 vCPUs (AMD EPYC)."]}